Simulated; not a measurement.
{"formula": "FeSi3", "space_group": "P2_1/m", "property": "electric field gradients and quadrupole couplings", "method": {"name": "r²SCAN", "program": "dft", "known_error": "In our tests on 74 crystals, 83 quadrupole couplings of various elements lay typically 10% from the measured ones, and within 25% four times in five, though small ones can be far off."}, "notes": ["The gradients are for atoms at rest. Vzz is the tensor's principal value of largest size. A site's number counts its element's sites in the structure's order.", "The remaining notes are on the crystal's structure and ground state.", "r²SCAN puts the magnetic metals Cr, Fe and Co too low in energy beside many of their compounds, so one that has been made can seem unstable, most of all where that element is among its competing phases."], "caution": "Some of these results are doubtful; see the notes after them.", "values": {"sites": {"Fe": {"Vzz_1e21_V_per_m2": 3.78, "asymmetry": 0.94, "Vzz_axis": "at 47° to its shortest bond (to Si)"}, "Si1": {"Vzz_1e21_V_per_m2": 5.71, "asymmetry": 0.29}, "Si2": {"Vzz_1e21_V_per_m2": -1.5, "asymmetry": 0.01}, "Si3": {"Vzz_1e21_V_per_m2": -5.55, "asymmetry": 0.95}}}, "structure": {"cell": {"a": 4.457, "b": 3.864, "c": 6.332, "beta": 92.26}, "sites": [["Fe", "2e", 0.149, 0.25, 0.1064], ["Si", "2e", 0.0131, 0.25, 0.7363], ["Si", "2e", 0.3468, 0.25, 0.4491], ["Si", "2e", 0.6493, 0.25, 0.052]], "relaxed_in": "r²SCAN", "starting_structure": "a calculated one from the Alexandria database"}, "ground_state": {"method": "r²SCAN", "program": "dft", "energy_above_hull_meV_per_atom": 127, "magnetic_order": "none"}, "notes_on_the_results": {"notes": ["By Löwdin's projections, Fe's d orbitals hold 7.24 electrons, and dxy + dx²−y² − (dxz + dyz)/2 − dz² is +0.09, with z along the axis of Vzz. These counts move charge from anions to cations, so they compare only between sites with like neighbours, and to about 0.03 electron. A positive imbalance makes Vzz more positive, but uneven p orbitals, which aren't counted, often outweigh it.", "At Si1, Si2 and Si3, a coarser mesh of k-points may change the gradient by up to a quarter, or by 0.04 × 10²¹ V/m² where it is small.", "Where the asymmetry is near 1, Vzz's sign and axis say little."]}, "run_times": {"this_property": ["r²SCAN single point with electric field gradients, 2 runs (8 atoms): 12 s (1,680 k-points) and 25 s (3,564 k-points) on 16 vCPUs (AMD EPYC).", "r²SCAN single point (8 atoms, 840 k-points): 9 s on 16 vCPUs (AMD EPYC).", "Together these used 12 vCPU-minutes."]}}